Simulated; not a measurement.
{"formula": "Zn3In2O6", "space_group": "R3m", "property": "phonon spectrum", "method": {"name": "harmonic phonons by finite displacements in r²SCAN", "program": "Our DFT code for the forces and phonopy 4.13 for the interpolation, with our own scripts for the force constants and sums", "known_error": "In our tests of r²SCAN, 11 of 136 crystals with a measured structure had an imaginary mode, and in 7 crystals whose lowest mode was at 20i to 73i cm⁻¹, VASP's lay within 9 cm⁻¹ of it."}, "notes": ["The force constants are from frozen waves at 4 distinct wavevectors, on a superlattice that is at least 6 Å across.", "The LO–TO splitting is from Born charges and ε∞ found by perturbation theory in our DFT code with r²SCAN.", "The optical frequencies at Γ are without the shift of the longitudinal modes.", "The zone's boundary is listed only where a wave doubles the cell.", "The dispersion's lines are in the reciprocal axes of the conventional cell, and run from Γ up to the wave that doubles the primitive cell. A point with * is interpolated, which is least sure for the lowest branches, and can make a real mode imaginary. At ζ = 0 the longitudinal modes have their shift for that direction. On a superlattice under 10 Å across, a low mode with * can be off by half or more, as one was in our test of HfVGe. A mode with * that lies below the lowest calculated one may be the interpolation's own error.", "A negative frequency is an imaginary one.", "Wavevectors q are in the reciprocal axes of the conventional cell.", "The remaining notes are on the crystal's structure and ground state.", "The gap of an oxide of Zn, Cd, In or tetravalent Sn in r²SCAN is often half the real one."], "caution": "Some of these results are doubtful; see the notes after them.", "structure": {"cell": {"a": 3.409, "c": 41.712}, "sites": [["Zn", "3a", 0, 0, 0], ["Zn", "3a", 0, 0, 0.1312], ["Zn", "3a", 0, 0, 0.5239], ["In", "3a", 0, 0, 0.2619], ["In", "3a", 0, 0, 0.3992], ["O", "3a", 0, 0, 0.0673], ["O", "3a", 0, 0, 0.1784], ["O", "3a", 0, 0, 0.3471], ["O", "3a", 0, 0, 0.452], ["O", "3a", 0, 0, 0.571], ["O", "3a", 0, 0, 0.9536]], "relaxed_in": "r²SCAN", "starting_structure": "a calculated one from the Alexandria database"}, "values": {"has_imaginary_modes": true, "most_imaginary_frequency_cm-1": -45, "most_imaginary_at": "q = (0, 1/2, 1)", "highest_frequency_cm-1": 762, "optical_frequencies_at_gamma_cm-1": [54, 54, 67, 67, 90, 90, 102, 106, 106, 149, 201, 228, 241, 310, 310, 327, 327, 336, 336, 345, 345, 361, 361, 424, 508, 539, 587, 626, 714, 714], "highest_longitudinal_frequency_at_gamma_cm-1": 742, "frequencies_at_zone_boundary_cm-1": {"q = (0, 1/2, 1)": [-45, 53, 83, 105, 109, 120, 131, 136, 138, 162, 176, 214, 230, 236, 255, 285, 298, 361, 368, 372, 393, 397, 404, 405, 437, 454, 468, 476, 501, 543, 568, 733, 757], "q = (1/2, 0, 1/2)": [-42, 53, 80, 106, 109, 119, 132, 135, 141, 157, 179, 214, 231, 234, 255, 285, 298, 359, 370, 376, 387, 393, 406, 410, 439, 456, 467, 473, 501, 543, 568, 733, 757], "q = (0, 0, 3/2)": [30, 30, 34, 34, 66, 74, 77, 77, 87, 87, 107, 107, 174, 208, 243, 277, 310, 310, 328, 328, 336, 336, 345, 345, 361, 361, 505, 533, 544, 603, 629, 714, 714]}, "dispersion_cm-1": {"(ζ, 0, 0)": {"ζ = 0": [0, 0, 0, 54, 55, 67, 67, 90, 91, 102, 106, 107, 149, 201, 228, 241, 310, 321, 327, 334, 336, 344, 345, 360, 361, 424, 479, 508, 539, 587, 626, 714, 742], "ζ = 3/4*": [-14, 46, 68, 84, 89, 104, 109, 122, 131, 151, 159, 174, 192, 207, 221, 229, 295, 343, 352, 352, 373, 383, 384, 392, 410, 442, 448, 498, 512, 553, 597, 723, 762], "ζ = 3/2": [-45, 53, 83, 105, 109, 120, 131, 136, 138, 162, 176, 214, 230, 236, 255, 285, 298, 361, 368, 372, 393, 397, 404, 405, 437, 454, 468, 476, 501, 543, 568, 733, 757]}, "(ζ, ζ, 0)": {"ζ = 0": [0, 0, 0, 54, 55, 67, 67, 90, 91, 102, 106, 107, 149, 201, 228, 241, 310, 321, 327, 334, 336, 344, 345, 360, 361, 424, 479, 508, 539, 587, 626, 714, 742], "ζ = 1/3*": [-53, 65, 96, 132, 137, 145, 166, 170, 180, 187, 191, 207, 216, 222, 223, 290, 333, 358, 376, 385, 412, 418, 419, 425, 430, 440, 451, 458, 486, 536, 554, 729, 759], "ζ = 3/8*": [-54, 67, 97, 124, 134, 146, 160, 167, 171, 179, 196, 202, 216, 221, 236, 291, 326, 360, 377, 387, 401, 411, 417, 430, 433, 436, 456, 461, 488, 537, 557, 730, 758], "ζ = 1/2": [-45, 53, 83, 105, 109, 120, 131, 136, 138, 162, 176, 214, 230, 236, 255, 285, 298, 361, 368, 372, 393, 397, 404, 405, 437, 454, 468, 476, 501, 543, 568, 733, 757]}, "(0, 0, ζ)": {"ζ = 0": [0, 0, 0, 54, 54, 67, 67, 90, 90, 106, 106, 121, 149, 220, 239, 277, 310, 310, 327, 327, 336, 336, 345, 345, 361, 361, 505, 532, 544, 603, 629, 714, 714], "ζ = 3/4*": [16, 16, 36, 46, 46, 73, 73, 89, 89, 102, 107, 107, 163, 214, 242, 277, 310, 310, 327, 327, 336, 336, 345, 345, 361, 361, 505, 533, 544, 603, 629, 714, 714], "ζ = 3/2": [30, 30, 34, 34, 66, 74, 77, 77, 87, 87, 107, 107, 174, 208, 243, 277, 310, 310, 328, 328, 336, 336, 345, 345, 361, 361, 505, 533, 544, 603, 629, 714, 714]}}, "density_of_states": {"bin_width_cm-1": 40, "percent_of_modes": [1, 6, 9, 12, 7, 9, 2, 4, 5, 12, 8, 7, 4, 3, 3, 1, 0, 0, 5, 1], "percent_imaginary": 2.5}, "mean_frequency_cm-1": null, "zero_point_energy_meV_per_atom": null, "vibrational_entropy_J_per_K_mol_atoms": null, "isochoric_heat_capacity_J_per_K_mol_atoms": null}, "ground_state": {"method": "r²SCAN", "program": "our DFT code", "energy_above_hull_meV_per_atom": 84, "magnetic_order": "none"}, "notes_on_the_results": {"notes": ["There are imaginary modes at 2 of the 4 wavevectors that were calculated. The lowest calculated mode is 45i cm⁻¹ at q = (0, 1/2, 1). It has 78% of its kinetic energy on O and 18% on Zn, and moves the atoms mostly along c. O moves furthest. So the crystal would distort at 0 K, unless zero-point motion prevents it. Heat can make such a structure stable, which harmonic phonons can't show.", "The sums over the modes don't count as values, since they need every mode to be real. With every imaginary mode, which is 2.5% of all, taken as a real one of the same size, the sums over the zone give a mean frequency of 309 cm⁻¹, a zero-point energy of 57.5 meV per atom, and at 298 K an entropy of 23.4 and a heat capacity of 20.1 J/(K·mol of atoms). The lowest gap in the spectrum runs from 629 to 714 cm⁻¹.", "The remaining notes are on the crystal's structure and ground state.", "Another structure of this formula, one from the Materials Project in space group P2_1/m, lies 44 meV per atom below the crystal."]}, "run_times": {"this_property": ["Our DFT code, r²SCAN single point, 23 runs (11 atoms, 200 k-points): 10 to 32 s each on 4 vCPUs, summing to 9.3 min.", "Our DFT code, r²SCAN single point, 55 runs (22 atoms, 100 k-points): 13 to 23 s each on 16 vCPUs, summing to 15 min.", "Our DFT code, r²SCAN DFPT permittivity and Born charges with their ground state (11 atoms, 196 k-points, further k-points of its own for the field's response): 66 s on 16 vCPUs (AMD EPYC).", "phonopy, phonon spectrum and thermal properties from given force constants (11 atoms): 3 s on 4 vCPUs (AMD EPYC).", "phonopy, phonon density of states from given force constants (11 atoms): 3 s on 4 vCPUs (AMD EPYC).", "phonopy, phonon dispersion from given force constants (11 atoms): 1 s on 4 vCPUs (AMD EPYC).", "Together these used 4.9 vCPU-hours."]}}